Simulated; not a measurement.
{"formula": "TaNbB", "space_group": "Cmcm", "property": "optical response and colour of a metal", "method": {"name": "r²SCAN", "program": "dft", "known_error": "In our tests on 21 metals, its reflectance near 633 nm missed the measured one by 4 percentage points in the median, but by 19 to 28 in copper, TiN and AuAl₂, and in an earlier test by 38 in VN."}, "notes": ["The spectrum is that of independent particles, without local fields or spin–orbit coupling. The free electrons' damping isn't calculated, but taken as 0.1 eV. The transitions between bands are smeared by 0.1 eV, and their lifetimes, which would smooth peaks and dips, are left out.", "A reflectance is a flat surface's at normal incidence, and the colour is that of its mirror reflection in daylight. They and ε are means over polarisations. The film is free-standing and has that mean ε, and the sunlight is AM1.5G. The sphere is far smaller than the wavelength, and a value for a range is a mean over photon energy.", "The lowest plasmon is taken as the first energy at which ε₁ rises through zero with an ε₂ under 2, or under 5 if that zero is sharp. The strongest peak of energy loss can lie far higher. Over 8 eV ε₁ often grazes zero, so the plasmon can be many eV wide, and another zero could have counted. Its energy hasn't been tested against measurement."], "values": {"unscreened_plasma_energy_of_free_electrons_eV": 5.55, "least_unscreened_plasma_energy_over_polarisations_eV": 4.33, "polarisation_of_plasmon_and_onset": "along c", "lowest_plasmon_eV": 21.65, "interband_onset_eV": null, "reflectance_percent": {"450 nm": 47, "550 nm": 49, "633 nm": 50, "650 nm": 51}, "permittivity_at_633_nm": {"ε1": 5.0, "ε2": 20}, "interband_ε2": {"0.5 eV": 29, "0.75 eV": 18, "1 eV": 18, "1.25 eV": 20, "1.5 eV": 22, "2 eV": 19, "3 eV": 17, "5 eV": 14}, "colour_CIELAB": {"L*": 76, "a*": 0, "b*": 2, "C*": 2}, "sunlight_absorbed_by_an_opaque_piece_percent": 45, "daylight_through_a_10_nm_film_percent": 23, "width_of_hyperbolic_range_eV": 0.0, "absorption_of_a_small_sphere_in_water_um2_per_um3": {"400 to 700 nm": 12, "700 to 1350 nm": 5.9}, "mean_interband_ε2_from_800_to_2500_nm": 20}, "structure": {"cell": {"a": 3.302, "b": 15.577, "c": 3.191}, "sites": [["Ta", "4c", 0, 0.1972, 0.25], ["Nb", "4c", 0, 0.4173, 0.25], ["B", "4c", 0, 0.0325, 0.25]], "relaxed_in": "r²SCAN", "starting_structure": "a calculated one from the Open Quantum Materials Database"}, "ground_state": {"method": "r²SCAN", "program": "dft", "energy_above_hull_meV_per_atom": 34, "magnetic_order": "none"}, "notes_on_the_results": {"notes": ["The free electrons' plasma energy is 5.55 eV (5.7 along a, 4.3 along b and 6.4 along c). The plasmon is given for light polarised along c, where the crystal conducts best. That polarisation's ε₁ first rises through zero at 1.44 eV, but with an ε₂ of 17 that is too damped to count as a plasmon. The lowest zero that is sharp, or has little loss, is the plasmon at 21.65 eV.", "Up to 8 eV, the mean ε₂ of the transitions between bands has a local peak of 22 at 1.5 eV. For light polarised along c, the ε₂ of the transitions between bands is already over 1 at 0.3 eV, the lowest energy that is looked at, so no onset is given. A clear window, in which it stays under 1 just above the plasmon, is looked for only where the plasmon lies under 5 eV.", "At 633 nm, depending on the polarisation, it reflects 49% along a, 51% along b and 52% along c, a contrast of 3 points.", "The absorption of a small sphere of it in water has no strong, clear peak between 0.5 and 5 eV, but rises to 38 μm² per μm³ by 5 eV. The sphere's plasmon needs ε₁ near −3.5 and a small ε₂.", "From 0.94 eV to 1.43 eV, ε₁ is negative for one polarisation and positive for another, and that is the widest of several such stretches. But to count as hyperbolic it has to be larger in size than ε₂ in both, and no such range is 0.05 eV wide. Within that stretch it comes nearest at 1.21 eV, where ε is 2.2 + 22i along a, 11 + 25i along b and −7.8 + 18i along c."]}, "run_times": {"this_property": ["r²SCAN single point with independent-particle optics (6 atoms, 720 k-points, 360-point k-mesh for the optics, 77 bands, k·p interpolation between the k-points): 43 s on 4 vCPUs (AMD EPYC)."]}}